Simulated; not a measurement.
{"formula": "AgAu15In4", "space_group": "P4/mmm", "property": "electric field gradients and quadrupole couplings", "method": {"name": "r²SCAN", "program": "dft", "known_error": "In our tests on 74 crystals, 83 quadrupole couplings of various elements lay typically 10% from the measured ones, and within 25% four times in five, though small ones can be far off."}, "notes": ["Spin–orbit coupling is left out, which can move the gradients at and beside Au and In. In our tests it moved some heavy elements' by next to nothing, and Bi's in Bi₂Se₃ by over half."], "caution": "Some of these results are doubtful; see the notes after them.", "values": {"sites": null}, "structure": {"cell": {"a": 4.173, "c": 20.909}, "sites": [["Ag", "1a", 0, 0, 0], ["Au", "1c", 0.5, 0.5, 0], ["Au", "2e", 0, 0.5, 0.5], ["Au", "2h", 0.5, 0.5, 0.1981], ["Au", "2h", 0.5, 0.5, 0.3983], ["Au", "4i", 0, 0.5, 0.0973], ["Au", "4i", 0, 0.5, 0.2979], ["In", "2g", 0, 0, 0.196], ["In", "2g", 0, 0, 0.3992]], "relaxed_in": "r²SCAN", "starting_structure": "a calculated one from the Alexandria database"}, "ground_state": {"method": "r²SCAN", "program": "dft", "energy_above_hull_meV_per_atom": 20, "magnetic_order": "none"}, "notes_on_the_results": {"notes": ["The gradients are for atoms at rest. Vzz is the tensor's principal value of largest size, in 10²¹ V/m², and η its asymmetry. C_Q is the size of eQVzz/h, for ¹⁹⁷Au, which has spin 3/2 and Q = +547 mb (Stone, IAEA, INDC(NDS)-0833, 2021). A site's number counts its element's sites in the structure's order. None is given as a value, since a gradient at Au didn't settle.", "The gradient at Au1 didn't settle, since its Vzz of about −2.38 changes by 0.92 on a coarser mesh of k-points.", "At Au2, Vzz = −8.02 at right angles to c and η = 0.06, so ¹⁹⁷Au has C_Q = 106 MHz and its NQR line at 53.1 MHz.", "At Au3, Vzz = −9.03 along c and η = 0, so ¹⁹⁷Au has C_Q = 119 MHz and its NQR line at 59.7 MHz.", "At Au4, Vzz = −8.66 along c and η = 0, so ¹⁹⁷Au has C_Q = 114 MHz and its NQR line at 57.2 MHz.", "At Au5, Vzz = −6.50 at right angles to c and η = 0.00, so ¹⁹⁷Au has C_Q = 86.0 MHz and its NQR line at 43.0 MHz. A coarser mesh of k-points changes it by 7%.", "At Au6, Vzz = −8.52 at right angles to c and η = 0.08, so ¹⁹⁷Au has C_Q = 113 MHz and its NQR line at 56.4 MHz.", "By Löwdin's projections, Au3's d orbitals hold 9.73 electrons, and dxy + dx²−y² − (dxz + dyz)/2 − dz² is −0.04, with z along the axis of Vzz; Au4's d orbitals hold 9.73 electrons, and dxy + dx²−y² − (dxz + dyz)/2 − dz² is −0.04, with z along the axis of Vzz; Au6's d orbitals hold 9.73 electrons, and dxy + dx²−y² − (dxz + dyz)/2 − dz² is −0.03, with z along the axis of Vzz. These counts move charge from anions to cations, so they compare only between sites with like neighbours, and to about 0.03 electron. A positive imbalance makes Vzz more positive, but uneven p orbitals, which aren't counted, often outweigh it.", "Vzz at other sites: Ag +0.77, In1 −0.04, In2 +0.06. Vzz at Ag and In2 is unsure, since it changes much with the k-points.", "At another element's site that isn't called unsure, a coarser mesh of k-points may change the gradient by up to a quarter, or by 0.04 × 10²¹ V/m² where it is small."]}, "run_times": {"this_property": ["r²SCAN single point with electric field gradients, 2 runs (20 atoms, 800 eV cutoff): 46 s (288 k-points) and 82 s (484 k-points) on 16 vCPUs.", "r²SCAN single point (20 atoms, 576 k-points): 26 s on 16 vCPUs (AMD EPYC).", "Together these used 41 vCPU-minutes."]}}